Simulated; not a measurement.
{"step": "Ru(dmbd)(CO)3* → Ru(dmbd)(CO)2* + CO*", "covered_by": "H*, 12 in the cell, or 7.5 a nm²", "abbreviations": {"dmbd": "2,3-dimethylbutadiene, C6H10"}, "face": "Ru(0001)", "about": "Part of a network of reactions for the thermal atomic layer deposition of Ru on itself. The slab was cut from the crystal at rev-vdW-DF2's lattice (a = 2.711, c = 4.276 Å), and is 6.4 Å thick, with its lowest 50% of atoms held. In rev-vdW-DF2's tests of this slab with Cl, CO and an adatom, a finer k-mesh than the energies' moved an energy of adsorption by up to 0.01 eV (0.5%), a wider cell (where the site was the same) by 0.01 eV (0.6%), and more held layers by 0.07 eV (3.3%), where the percentages are of those energies' mean size.", "method": "Plane-wave PAW DFT in our DFT code. rev-vdW-DF2 made the structures and vibrations, from starts that learned potentials proposed, and r²SCAN+rVV10, optB88-vdW and RPBE are single points on those structures. optB88-vdW is close kin to rev-vdW-DF2, so their agreement shows little. RPBE has no dispersion, so it binds large fragments too weakly, to the slab and to each other. A star marks what is adsorbed. Energies are electronic, with no zero-point energy unless they say so. PET-MAD ran with D3 dispersion. The slab is Ru100, with its lowest 50 atoms held, in a cell of 1.59 nm² by 25 Å, with a dipole correction. Its k-mesh is 2×2 shifted for structures and 3×3 shifted for energies, which are extrapolated from a Gaussian smearing of 0.2 eV. Each energy had a search for lower electronic states. rev-vdW-DF2's also tested for a magnet, and the other methods have spin only where it found one. In a bond or a structure the slab's atoms are marked (s) and the layer's (l), and z is from the slab's highest atom under the layer alone. Atoms count as bonded within 1.22 times the sum of their covalent radii plus 0.1 Å, and hollows of different stacking aren't told apart. Wavenumbers are with the slab held still, so by the reduced mass the stretch of a bond to one of its atoms is too low, by up to about half where that atom is much the lighter. The layer is held still too, so the stretch of a heavy atom's bond to one of its light atoms can be several times too low. The layer's copies are spectators, and whatever the equation names is added to them. Every structure has that same count, which stay whole on the slab but are arranged anew, and its energy is taken against the layer alone, as its own search arranged it, which needn't be the lowest way. What is added can squeeze the spectators into the rest of a small cell, which can cost more than on a wide face at this coverage. Only a metal atom that is added, bare or in a complex, may bond to spectators, and not if one of its ligands is their like. Any other bond to one counts as another species, and so as another step. Whether such a layer would form, or last at a process's temperature, isn't tested here. Each reactant and product is at its lowest found, in a cell of its own with the whole layer. But Ru(dmbd)(CO)3* was sought by landing the free molecule, so a lower form may lie behind a barrier. A path may pass through such a form, and the values still count from the given one.", "the_layer_alone_in_rev-vdW-DF2": {"copies_by_their_bonds": {"H to 3 Ru": 12}}, "search": "The learned potential PET-MAD began 18 scans and 40 guesses with the bonds half made, tried tops in 64 further arrangements of the spectators, and refined the lowest. DFT tried 3 of its lowest paths, and a lower one may exist. Moves between sites, of the spectators too, are taken to be faster than the step.", "known_errors": ["Against 15 barriers of small molecules on Ru, Rh, Ir and NiAl, derived from measurements (three are those of functionals that match molecular beams, one of them RPBE), the mean absolute error was 0.41 eV (46% of the mean size) in rev-vdW-DF2, 0.50 (55%) in r²SCAN+rVV10, 0.35 (39%) in optB88-vdW and 0.16 (18%) in RPBE. On average rev-vdW-DF2 put the 7 from the gas 0.56 eV (77%) too low, the 5 splittings on the surface 0.29 eV (31%) too low and the 3 recombinations 0.28 eV (22%) too high. In rev-vdW-DF2, 29 differences between them of over 0.2 eV (0.87 on average) were 58% off, and 86% had the right sign. So rev-vdW-DF2 missed our pass mark (0.2 eV and 25%, with differences under 50% off and 85% right in sign). RPBE met it. Trends between faces are barely tested. No measured case had a halogen, a precursor or a large ligand, or was on Mo or a silicide.", "In all 26 whole reactions that were checked against tabulated enthalpies (of metal halides, carbonyls and RuO₄), all four methods put the way from the gaseous precursor to the film too far uphill, by a mean 1.6 to 1.9 eV a molecule (47% to 57% of the mean size). Their spread doesn't show this error, and how it's shared among the steps is unknown.", "That check is of clean faces. Among spectators only two values were checked, water's binding among O on Ru and CO's barrier to burning among O on Rh (with 0.44 of a layer, against the measured 0.5), and the mean absolute error was 0.18 eV (20% of the mean size) in rev-vdW-DF2, 0.33 (37%) in r²SCAN+rVV10, 0.18 (21%) in optB88-vdW and 0.27 (30%) in RPBE. These are too few for a pass.", "A lower arrangement may exist. A fragment that is no step's reactant has seldom had such a start.", "Of 161 random states and tops on covered faces, a search twice as long from another seed found one lower by over 0.1 eV for 29 (18%), by 1.12 eV at most, and only a higher one for 25. It found one for 1 of the 2 that had none.", "In 14 random cases with no spin in the narrower cells, VASP's r²SCAN+rVV10 gave the saddles' heights over their two ends within 0.008 eV of this program's on average (1.0% of their mean size), and 0.04 eV at worst."], "outcome": "The top is a saddle that was converged on DFT's forces, with a negative curvature along its mode. DFT relaxations from its two sides gave the structures before and after it. Those could stop at 0.05 eV/Å, so either may be a shelf and no true minimum.", "top_above_the_reactants_eV": {"covered": {"rev-vdW-DF2": 0.24, "r²SCAN+rVV10": 0.32, "optB88-vdW": 0.18, "RPBE": 0.02, "range": "0.30 eV, 158% of their mean size (0.14 eV without RPBE)"}, "clean": {"rev-vdW-DF2": 0.2, "r²SCAN+rVV10": 0.17, "optB88-vdW": 0.27, "RPBE": -0.03}}, "top_above_the_free_molecule_eV": {"covered": {"rev-vdW-DF2": -3.26, "r²SCAN+rVV10": -3.79, "optB88-vdW": -3.21, "RPBE": -0.54, "range": "3.25 eV, 120% of their mean size (0.58 eV without RPBE)", "signs": "agree"}, "clean": {"rev-vdW-DF2": -3.56, "r²SCAN+rVV10": -4.22, "optB88-vdW": -3.36, "RPBE": -0.95}}, "rise_of_the_top_from_the_clean_face_eV": {"rev-vdW-DF2": 0.31, "r²SCAN+rVV10": 0.43, "optB88-vdW": 0.15, "RPBE": 0.41, "range": "0.28 eV, 86% of their mean size (0.28 eV without RPBE)", "signs": "agree"}, "entrance": "PET-MAD pressed the molecule through the layer onto the slab and lifted it off in several ways, and DFT relaxed only the highest point of the lowest one or two, with the height of its centre held and springs that keep its bonds from stretching far, which can raise it. A point whose layer then moved by over 0.8 Å is passed over, so the easiest way in may be lower. It lay 3.1 Å from the slab, and at -0.44 eV against the free molecule in rev-vdW-DF2. So no clear barrier over the gas was seen, but the potential may hide one further in.", "rates": {"about": "By transition-state theory, at kT/h over the highest in free energy of the top and the two sides, with no tunnelling, diffusion or count of equivalent paths. Where two fragments meet, a constant is per site, and is to be multiplied by both coverages. The adsorbate's atoms vibrate harmonically on a rigid slab, with imaginary modes and those under 50 cm⁻¹ raised to that, which understates the entropy of what is loosely bound. They leave out the layer's own vibrations and the entropy of its arrangements. The products apart have no energy here, so no rise to them is counted.", "°C": [200, 300, 400], "forward": {"rev-vdW-DF2_zero_point_change_to_the_top_eV": -0.04, "rev-vdW-DF2_prefactor_over_the_top_at_300_°C_per_s": "3.2e+13", "log10_rate_constant_per_s": {"rev-vdW-DF2": [11.2, 11.7, 12.0], "r²SCAN+rVV10": [10.5, 11.1, 11.5], "optB88-vdW": [11.9, 12.3, 12.5], "RPBE": [13.0, 13.1, 13.1], "range": [2.5, 2.0, 1.6], "range_without_RPBE": [1.4, 1.2, 1.0]}}, "from_the_gas": {"about": "Of an ideal gas that is trapped at every collision, and then either leaves or takes this step, on 15 sites a nm². It assumes a free way to where the path begins, which may be a ready hole in the layer, so the real chance may be orders of magnitude lower.", "collisions_per_site_and_s_at_10_Pa": [4900.0, 4500.0, 4100.0], "log10_chance_per_collision_if_the_way_in_is_free": {"rev-vdW-DF2": [0.0, 0.0, 0.0], "r²SCAN+rVV10": [0.0, 0.0, 0.0], "optB88-vdW": [0.0, 0.0, 0.0], "RPBE": [-1.4, -2.3, -3.0], "range": [1.4, 2.3, 3.0], "range_without_RPBE": [0.0, 0.0, 0.0]}}}, "in_rev-vdW-DF2": {"apart": {"Ru(dmbd)(CO)3*": "Ru to 3 Ru; C to 1 Ru (×2); C to 3 Ru; C to 2 Ru; O to 1 Ru"}, "along_the_path": {"before": {"eV_against_the_top_on_the_structures_mesh": -0.24, "parting_Ru1–O19_Å": 2.3, "bonded": "Ru to 3 Ru; C to 1 Ru (×2); C to 3 Ru; C to 2 Ru; O to 1 Ru"}, "top": {"eV_against_the_top_on_the_structures_mesh": 0.0, "parting_Ru1–O19_Å": 3.14, "bonded": "Ru to 3 Ru; C to 1 Ru (×3); C to 2 Ru"}, "after": {"eV_against_the_top_on_the_structures_mesh": -0.09, "parting_Ru1–O19_Å": 3.98, "bonded": "Ru to 3 Ru; C to 1 Ru (×3); C to 3 Ru"}}, "at_the_top": {"bonds_to_the_slab_Å": {"Ru1–Ru(s)": [2.61, 2.67, 2.79], "C11–Ru(s)": [2.24], "C18–Ru(s)": [2.02, 2.05], "C20–Ru(s)": [2.0], "C22–Ru(s)": [2.14]}, "own_bonds_Å": {"Ru1–C2": 2.21, "Ru1–C5": 2.21, "C2–C5": 1.42, "C5–C6": 1.51, "Ru1–C10": 2.31, "C5–C10": 1.45, "C10–C11": 1.47, "C10–C14": 1.51, "C18–O19": 1.2, "Ru1–C20": 1.96, "C20–O21": 1.21, "Ru1–C22": 2.02, "C22–O23": 1.18}, "bader_charge_e": -0.87, "bader_charges_e": {"Ru1": 0.55, "C2": -0.15, "C5": -0.06, "C6": 0.04, "C10": -0.09, "C11": -0.17, "C14": 0.02, "C18": 0.63, "O19": -1.1, "C20": 0.66, "O21": -1.11, "C22": 0.75, "O23": -1.09}, "work_function_eV": {"the_layer_alone": 5.31, "with_it": 4.92}, "wavenumbers_cm-1": "63i 51 61 68 75 94 116 148 153 159 172 181 194 204 232 243 271 299 310 323 346 369 377 380 397 405 425 433 443 455 504 508 556 593 703 708 868 889 925 956 974 990 1009 1016 1159 1195 1308 1329 1357 1367 1383 1391 1413 1433 1440 1465 1627 1694 1797 2784 2929 2936 2941 3007 3019 3044 3051 3083 3127", "to_the_nearest_spectators_Å": ["H12–H(l) 2.38", "C18–H(l) 2.89", "C18–H(l) 2.95"], "structure_Å": "Ru1 0.00 0.00 2.17; C2 0.27 -0.01 4.36; H3 -0.33 0.65 4.98; H4 1.35 0.17 4.40; C5 -0.27 -1.27 3.97; C6 -1.62 -1.70 4.48; H7 -2.23 -2.22 3.74; H8 -2.19 -0.84 4.85; H9 -1.45 -2.39 5.32; C10 0.51 -2.07 3.05; C11 -0.09 -3.16 2.27; H12 0.47 -4.10 2.39; H13 -1.16 -3.33 2.46; C14 2.00 -2.23 3.25; H15 2.16 -3.16 3.82; H16 2.49 -1.41 3.78; H17 2.53 -2.36 2.28; C18 3.15 0.54 1.52; O19 3.04 0.59 2.71; C20 -1.93 -0.14 1.85; O21 -2.97 0.01 2.46; C22 0.04 2.02 2.21; O23 0.08 2.92 2.97; Ru(s) 1.32 -0.51 -0.02; Ru(s) -0.01 1.85 0.08; Ru(s) -1.40 -0.52 -0.04; Ru(s) -0.02 -2.86 0.05; Ru(s) 4.05 -0.49 0.03; Ru(s) 2.70 1.86 0.01; H(l) -0.04 -5.98 1.02; H(l) 5.35 -1.27 1.08; H(l) 2.67 3.42 1.07"}}, "notes": ["Where a top lies below the reactants or the products, the barrier is only the rise to the higher of those."], "doubts": ["Some of these results are doubtful; see the notes after them."], "notes_on_the_results": {"doubts": ["Ru(dmbd)(CO)3* has a ligand that touches its Ru only by another atom than the usual C, which is 2.69 Å away.", "Ru(dmbd)(CO)3* on the clean face has a ligand that touches its Ru only by another atom than the usual C, which is 2.70 Å away.", "In rev-vdW-DF2 1 of 4 starts of Ru(dmbd)(CO)3* on the clean face didn't stay as they were. The lowest of those became Ru(dmbd)(CO)2* + CO*, 0.15 eV above the given state, which may be short-lived."]}, "run_times": ["a search for a fragment's layers with the learned potential PET-MAD (138 atoms): 2,236 s on 16 vCPUs (AMD EPYC).", "anneals by molecular dynamics, and relaxations with a learned potential, and not DFT (112 atoms): 96 s on one shared H100.", "relaxations with a learned potential, and not DFT (112 atoms): 1 s on one shared H100.", "rev-vdW-DF2 relaxation of a slab in our DFT code, 4 runs (112 atoms): 59 to 76 s each on 16 vCPUs (AMD EPYC).", "rev-vdW-DF2 single point on a slab in our DFT code, with a search for lower electronic states, 4 runs (112 to 135 atoms): 41 to 809 s each on 16 vCPUs (AMD EPYC).", "a search for a fragment's poses with the learned potential PET-MAD (123 atoms): 978 s on 16 vCPUs (AMD EPYC).", "a search for a step's saddles with the learned potential PET-MAD, 2 runs (123 to 135 atoms): 1,421 to 1,497 s each on 16 vCPUs (AMD EPYC).", "a search for a fragment's poses among spectators with the learned potential PET-MAD (135 atoms): 988 s on 16 vCPUs (AMD EPYC).", "rev-vdW-DF2 search for a saddle and its ends in our DFT code, with the learned potential PET-MAD choosing the steps (135 atoms): 1,384 s on 16 vCPUs (AMD EPYC).", "r²SCAN+rVV10 single point on a slab in our DFT code, with a search for lower electronic states, 2 runs (112 to 135 atoms): 263 to 329 s each on 16 vCPUs (AMD EPYC).", "optB88-vdW single point on a slab in our DFT code, with a search for lower electronic states, 2 runs (112 to 135 atoms): 102 to 121 s each on 16 vCPUs (AMD EPYC).", "RPBE single point on a slab in our DFT code, with a search for lower electronic states, 2 runs (112 to 135 atoms): 62 to 87 s each on 16 vCPUs (AMD EPYC).", "rev-vdW-DF2 force constants of an adsorbate by finite differences in our DFT code, 4 runs (135 atoms): 1,037 to 1,510 s each on 16 vCPUs (AMD EPYC)."]}